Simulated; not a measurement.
{"formula": "VPd8Pt2", "space_group": "C2/m", "property": "magnetocrystalline anisotropy and orbital moments", "method": {"name": "r²SCAN with spin–orbit coupling, in the projected form, by second variation, summed by tetrahedra", "program": "dft", "known_error": "On 20 ferromagnetic metals in our tests, given their measured structures and orders, it had the measured easy direction for 16 and the anisotropy constant within a factor of two for 10, but another order can reverse its sign. r²SCAN has no unique form for spins that can tilt. On 60 random magnets with small cells, in the DFT code but with smearing, older PAW data and coarser k-meshes, the spin–orbit part in its multicollinear form, which we trust less, differed from the projected form's by a median of 21%, and had the other sign for 6. In the projected form, second variation came within 10% of self-consistent runs for 56 of the 58 of those that had both."}, "notes": ["With so heavy an element, second variation can be a third off a self-consistent result.", "The anisotropy is for 0 K, and includes the dipolar energy. We haven't tested the orbital moments against measurements.", "An element's sites are numbered as they come in the structure.", "The remaining notes are on the crystal's structure and ground state.", "r²SCAN can give a metal moments that are too large, or that the real one lacks, and can choose the wrong order."], "structure": {"cell": {"a": 14.066, "b": 3.895, "c": 6.133, "beta": 104.71}, "sites": [["V", "2a", 0, 0, 0], ["Pd", "4i", 0.0888, 0, 0.4428], ["Pd", "4i", 0.1793, 0, 0.9075], ["Pd", "4i", 0.3675, 0, 0.8256], ["Pd", "4i", 0.4557, 0, 0.2663], ["Pt", "4i", 0.2743, 0, 0.3667]], "relaxed_in": "r²SCAN", "starting_structure": "a calculated one from the Alexandria database"}, "values": {"anisotropy_constant_MJ_per_m3": 0.38, "anisotropy_energy_meV_per_magnetic_atom": 0.38, "easy_axis": "[−0.11 0 1]", "hard_axis": "b", "direction_is_clear_of_the_k_point_error": true, "orbital_moments_μB": {"spins along [−0.11 0 1]": {"V": 0.027, "Pd1": 0.004, "Pd2": 0.013, "Pd3": 0.014, "Pd4": 0.025, "Pt": 0.069}, "spins along [0.92 0 1]": {"V": 0.032, "Pd1": 0.011, "Pd2": 0.002, "Pd3": 0.015, "Pd4": 0.018, "Pt": 0.059}}}, "ground_state": {"method": "r²SCAN", "program": "dft", "energy_above_hull_meV_per_atom": 31, "magnetic_order": "ferrimagnetic"}, "notes_on_the_results": {"notes": ["Spin–orbit coupling is added to the collinear state by second variation. In r²SCAN the spin moments within atomic spheres are V 1.27, Pd1 −0.11, Pd2 −0.11, Pd3 −0.12, Pd4 −0.13, Pt −0.16 μB.", "The easiest direction is [−0.11 0 1]. Spins along [0.92 0 1] cost 0.383 meV per magnetic atom more, and along b, the hardest, 0.863. The barrier between the first two is K = 0.377 MJ/m³, to within about 0.064 from the k-points and how they are summed.", "In meV per magnetic atom, the energy along [0.92 0 1] less that along [−0.11 0 1] is made of +0.45 from spin–orbit coupling in second variation with smearing, −0.07 from removing the smearing and +0.00 from the dipolar fields between the atoms (without a sample's shape). Half the change in each element's spin–orbit energy is V −0.03, Pd +0.16, Pt +0.19. That splits what two elements cause together equally between them, and would add up to the first part if second order were exact.", "Orbital moments are means over a site's atoms, projected on orthogonalised (Löwdin) atomic orbitals, in second variation, and positive where parallel to the atom's spin.", "The dipolar part is summed over the spin density of the run without spin–orbit coupling. It leaves out each atom's field on itself, taking an atom to be all the points that lie nearest to it.", "In its projected form, r²SCAN sees the spin density only along the direction that is being tested, so a tilt of the spins away from that direction has no exchange field.", "The finest k-mesh has 7,290 points. The directions' energies are summed on it by tetrahedra, which have no smearing but converge more slowly with the k-mesh. The density, the spin and orbital moments and the elements' shares have a Gaussian smearing of 0.1 eV. The PAW data and the cutoff, of 627 eV, are the defaults of the DFT code."]}, "run_times": {"this_property": ["r²SCAN single point (11 atoms, 270 k-points, spin-polarised): 78 s on 8 vCPUs (Intel Xeon).", "NumPy and SciPy, dipolar sum over the spin density: 7 s on 8 vCPUs (Intel Xeon).", "r²SCAN single point with force-theorem magnetic anisotropy, continued from the converged state, 2 runs (11 atoms, 270 k-points, spin-polarised): 6.5 min (2,160-point k-mesh for the non-self-consistent bands) and 18 min (7,290-point k-mesh for the non-self-consistent bands) on 8 vCPUs (Intel Xeon).", "Together these used 3.4 vCPU-hours."]}}